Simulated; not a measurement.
{"formula": "Mn3CoP4", "space_group": "Pm", "property": "relaxed structure and formation energy", "method": {"name": "r²SCAN", "program": "dft", "known_error": "On magnetic metals in our tests, it missed measured formation enthalpies by 0.08 eV per atom and volumes by 2% on average. Its competing phases and elements may have used any of our builds. Put on one zero, their energies agreed within 0.13 meV per atom in nine of ten, but about one magnetic run in fifty ended in another state."}, "notes": ["A learned potential took the relaxation's first steps, and DFT finished it. No distortion of lower symmetry was looked for, except any that an order of spins or orbitals brings, so the crystal may be unstable against one.", "The hull is built from a list of measured and predicted phases of these elements, in the same method. Most of those were relaxed by a learned potential and then loosely by DFT, which in a few left the potential's cell as it was.", "In our tests the cohesive energies of 22 transition metals missed by 0.4 eV per atom on average, and a compound carries its elements' errors in proportion.", "The states at the Fermi level are averaged over about 0.1 eV.", "A label such as Mn1 counts that element's sites, in the structure's order.", "Our list of phases has no other structure of this formula, so none was compared.", "The relaxed crystal is itself among the listed phases, one from the Materials Project.", "r²SCAN puts the magnetic metals Cr, Fe and Co too low in energy beside many of their compounds, so one that has been made can seem unstable, most of all where that element is among its competing phases. In our tests, the formation energies of CoSb, Co₂P, Zr₂Co, HfCo₂, FeGe, FeSi and Cr₃Si lay about 0.1 to 0.2 eV per atom above measured ones, but those of Pt's alloys with Cr or Fe (CrPt₃, FePt, FePt₃ and Fe₃Pt) lay about as far below.", "r²SCAN can give a metal moments that are too large, or that the real one lacks, and can choose the wrong order."], "caution": "Some of these results are doubtful; see the notes after them.", "values": {"formation_energy_eV_per_atom": -0.546, "energy_above_hull_meV_per_atom": 25, "cohesive_energy_eV_per_atom": 4.04, "band_gap_eV": 0.0, "states_at_fermi_level_per_eV_per_atom": 0.23, "unenhanced_sommerfeld_coefficient_mJ_per_K2_per_mol_of_atoms": 0.55, "density_g_per_cm3": 5.97, "volume_Å3_per_atom": 12.09, "magnetic_order": "antiferromagnetic", "kind_of_order_is_decided_in_this_method": true, "net_moment_μB_per_formula_unit": 0.0, "dimensions_of_bonding": 3, "is_polar": true, "nearest_neighbours_Å": {"Mn–P": 2.21, "Co–P": 2.24}, "neighbours": {"Mn1": "6 P at 2.29 to 2.43 Å and 4 Mn (1 at 2.60, 1 at 2.69 and 2 at 2.79 Å) [MnP₆ octahedron, angles 70 to 104°]", "Mn2 and Mn3": "6 P at 2.21 to 2.39 Å, 2 Mn at 2.60 to 2.79 Å and 2 Co at 2.66 to 2.82 Å [MnP₆ octahedron, angles 69 to 109°]", "Co": "6 P (1 at 2.24, 2 at 2.27 and 3 at 2.34 Å) and 4 Mn (2 at 2.66 and 2 at 2.82 Å) [CoP₆ octahedron, angles 71 to 106°]", "P1 and P2": "2 Co at 2.27 to 2.34 Å, 4 Mn at 2.29 to 2.40 Å and 2 P at 2.66 to 2.71 Å", "P3 and P4": "1 Co at 2.24 to 2.34 Å, 5 Mn at 2.21 to 2.43 Å and 2 P at 2.66 to 2.71 Å"}, "shortest_distances_of_other_pairs_Å": {"Co–Co": 3.24}, "lowest_mixture_of_other_formulas": [{"formula": "MnP", "space_group": "Pnma", "share_of_atoms": 0.583, "formation_energy_eV_per_atom": -0.558, "structure_is_from": "the Materials Project"}, {"formula": "MnCoP", "space_group": "Pnma", "share_of_atoms": 0.25, "formation_energy_eV_per_atom": -0.642, "structure_is_from": "the Materials Project"}, {"formula": "CoP3", "space_group": "Im-3", "share_of_atoms": 0.167, "formation_energy_eV_per_atom": -0.511, "structure_is_from": "the Materials Project"}], "energy_above_that_mixture_meV_per_atom": 25}, "structure": {"cell": {"a": 5.173, "b": 3.235, "c": 5.778, "beta": 90.59}, "sites": [["Mn", "1a", 0, 0, 0], ["Mn", "1a", 0.4899, 0, 0.9027], ["Mn", "1b", 0.0003, 0.5, 0.3937], ["Co", "1b", 0.501, 0.5, 0.5022], ["P", "1a", 0.3122, 0, 0.2837], ["P", "1a", 0.7993, 0, 0.6231], ["P", "1b", 0.1883, 0.5, 0.7672], ["P", "1b", 0.6842, 0.5, 0.1345]], "relaxed_in": "r²SCAN", "before_relaxation": {"source": "a calculated one from the Materials Project", "space_group": "Pm", "cell": {"a": 5.156, "b": 3.118, "c": 5.839, "beta": 90.25}, "sites": [["Mn", "1a", 0, 0, 0], ["Mn", "1a", 0.4989, 0, 0.9102], ["Mn", "1b", 0.0043, 0.5, 0.3973], ["Co", "1b", 0.5032, 0.5, 0.5049], ["P", "1a", 0.3144, 0, 0.2771], ["P", "1a", 0.8102, 0, 0.632], ["P", "1b", 0.1858, 0.5, 0.7656], ["P", "1b", 0.6892, 0.5, 0.1371]]}}, "notes_on_the_results": {"notes": ["Through its 6 P, Mn1 shares faces with 2 Mn, edges with 6 Mn, and corners with 4 Mn (Mn–P–Mn 124 to 125°) and 8 Co. Through its 6 P, Mn2 shares faces with 2 Mn, edges with 2 Mn and 4 Co, and corners with 12 Mn (Mn–P–Mn 121 to 136°). Through its 6 P, Mn3 shares faces with 2 Co, edges with 6 Mn, and corners with 8 Mn (Mn–P–Mn 121 to 136°) and 4 Co. Through its 6 P, Co shares faces with 2 Mn, edges with 4 Mn and 2 Co, and corners with 12 Mn.", "The formation energy is relative to antiferromagnetic δ-Mn (lower in r²SCAN than its usual form), ferromagnetic fcc Co (lower in r²SCAN than its usual form) and black P (measured enthalpies usually start from red P or else from white P, which lies higher).", "Against the structure on which the magnetic orders were first compared, the lowest one's relaxation strains the crystal by up to 1.3% and shifts atoms by up to 0.05 Å.", "Its electrons could fill whole bands, but these overlap the next by at least 0.92 eV."]}, "run_times": {"relaxation_and_ground_state": ["r²SCAN single point, 2 runs (8 atoms, spin-polarised): 41 s (90 k-points) and 2.8 min (420 k-points, light settings) on 4 vCPUs.", "r²SCAN single point (16 atoms, 240 k-points, spin-polarised, light settings): 15 s on one H100 GPU.", "r²SCAN single point, 9 runs (spin-polarised, light settings): from 18 s to 3.6 min (both of those: 16 atoms, 224 k-points) on 16 vCPUs, summing to 11 min.", "r²SCAN relaxation, 4 runs (spin-polarised): from 13 s (8 atoms, 384 k-points, 7 steps) to 38 s (8 atoms, 400 k-points, 7 steps) on 16 vCPUs, summing to 99 s.", "r²SCAN relaxation, 3 runs (spin-polarised): from 49 s (8 atoms, 400 k-points, 7 steps) to 3.7 min (16 atoms, 192 k-points, 7 steps) on 4 vCPUs, summing to 6.0 min.", "r²SCAN relaxation (16 atoms, 192 k-points, spin-polarised, 7 steps): 5 s on one H100 GPU.", "r²SCAN single point, 15 runs: from 8 s (8 atoms, 90 k-points, spin-polarised) to 67 s (16 atoms, 224 k-points, spin-polarised, light settings) on 4 vCPUs, summing to 7.5 min.", "r²SCAN single point, 21 runs (spin-polarised): from 7 s (8 atoms, 450 k-points, light settings) to 78 s (8 atoms, 924 k-points) on 16 vCPUs, summing to 7.5 min.", "r²SCAN single point, 5 runs (spin-polarised): from 3 s (8 atoms, 924 k-points) to 4 s (16 atoms, 462 k-points) on one H100 GPU, summing to 17 s.", "r²SCAN single point, with its SCF unconverged (16 atoms, 224 k-points, spin-polarised, light settings): 7.4 min on 4 vCPUs (Intel Xeon 6975P-C).", "r²SCAN relaxation (16 atoms, 192 k-points, spin-polarised, 10 steps): 28 min on 16 vCPUs (Intel Xeon).", "r²SCAN single point with band energies (16 atoms, 450 k-points, bands at 336 k-points, spin-polarised): 46 s on 16 vCPUs (AMD EPYC).", "Together these used 15 vCPU-hours and 37 s of an H100."]}}